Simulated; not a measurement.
{"formula": "HoPdAs", "space_group": "Pnma", "property": "plasma frequency and Fermi velocity", "method": {"name": "r²SCAN", "program": "Our DFT code and BoltzTraP2 26.3.1", "known_error": "In our tests on 28 metals, its plasma frequencies missed the measured ones by 13% in the median and were mostly too high, most of all in the magnets Fe and FeSn, at 1.7 and 2.6 times the measured."}, "notes": ["The remaining notes are on the crystal's structure and ground state.", "Ho is calculated as trivalent, with its 4f electrons held in the core, so their moment and levels are left out. Its PAW file is pslibrary's, regenerated with an added f projector that was set by agreement with VASP."], "caution": "Some of these results are doubtful; see the notes after them.", "structure": {"cell": {"a": 7.023, "b": 4.091, "c": 7.889}, "sites": [["Ho", "4c", 0.0325, 0.25, 0.1928], ["Pd", "4c", 0.1417, 0.25, 0.5632], ["As", "4c", 0.2456, 0.25, 0.8799]], "relaxed_in": "r²SCAN", "starting_structure": "a calculated one from the Materials Project"}, "values": {"plasma_frequency_eV": null, "rms_fermi_velocity_1e5_m_per_s": null, "resistivity_times_mean_free_path_1e-16_ohm_m2": null}, "ground_state": {"method": "r²SCAN", "program": "our DFT code", "energy_above_hull_meV_per_atom": 0, "magnetic_order_without_4f_moments": "none"}, "notes_on_the_results": {"notes": ["BoltzTraP2 interpolated the bands from 15492 irreducible k-points. The sums over the Fermi surface are at 300 K, without spin–orbit coupling. The plasma frequency is Drude's, unscreened. All electrons are taken to have one mean free path λ, which isn't calculated. Correlations that make electrons heavier are left out. The figures below failed a check, so they are only a guide, and aren't given as values.", "The plasma frequency is 0.62 eV along b, 0.39 along c and 0.25 along a, with a root mean square of 0.45. The root-mean-square velocity is 3.99 × 10⁵ m/s. On their own k-mesh, these sums have 0.009 states per eV and atom at the Fermi level.", "The resistivity times λ is 581 × 10⁻¹⁶ Ω m² along b, 1400 along c and 2900 along a, with a harmonic mean of 1100. A product of over 999 isn't given as a value, since it is only rough, and the k-mesh's noise can make it far too low.", "With under 0.02 states per eV and atom at the Fermi level the sums are unsure, since the k-meshes may miss or misjudge such small pockets of carriers. The valence and conduction bands overlap by next to nothing, if at all, so the number of carriers depends strongly on the temperature.", "These figures aren't quite converged: between the two densest k-meshes that were used, the lowest, the middle and the highest plasma frequency differ by 0.01, 0.04 and 0.03 eV, and their root mean square by 6%.", "The remaining notes are on the crystal's structure and ground state.", "Learned potentials relaxed some other structures of this formula and put them higher, and DFT didn't calculate them, so one may still be lower.", "The ground state's bands, in r²SCAN, touch or overlap only slightly, and that functional can close a real gap."]}, "run_times": {"this_property": ["Our DFT code, r²SCAN single point with band energies, 31 runs (12 atoms, 224 k-points): from 12 s (bands at 69 k-points) to 63 s (bands at 1,242 k-points) on 16 vCPUs (AMD EPYC), summing to 21 min.", "BoltzTraP2, band interpolation and Boltzmann transport, 5 runs (12 atoms, 3 bands): from 2 s (69 irreducible k-points) to 46 s (2,790 irreducible k-points) on 4 vCPUs (AMD EPYC), summing to 61 s.", "BoltzTraP2, band interpolation and Boltzmann transport, 2 runs (12 atoms, 3 bands): 3.8 min (7,452 irreducible k-points) and 13 min (15,492 irreducible k-points) on 32 vCPUs (AMD EPYC).", "Together these used 15 vCPU-hours."]}}